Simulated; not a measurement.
{"formula": "Li3Rh2US6", "space_group": "C2/m", "property": "magnetic ground state among collinear orders", "method": {"name": "r²SCAN", "program": "dft", "known_error": "On compounds of Ce, Yb and the actinides in our tests, it told rightly whether a magnet has a net moment or is an antiferromagnet in 29 of 41, and gave moments to 30 of 43 that have no magnetic order. Its competing phases and elements may have used any of our builds. Put on one zero, their energies agreed within 0.13 meV per atom in nine of ten, but about one magnetic run in fifty ended in another state."}, "notes": ["The moments are spins alone, and a site's is that within a sphere whose radius is about 0.4 of its atom's shortest bond.", "A label such as S1 counts that element's sites, in the structure's order.", "The values with spin–orbit coupling rest on a further run, with no atom moved and the spins started along c. All the others leave it out. A small change in an actinide's spin doesn't show that the coupling matters little.", "A partly filled 5f shell has several states in r²SCAN, and a calculation can end in one that is up to 0.1 eV per atom above the lowest, with another gap and another ranking of the magnetic orders.", "The moments on uranium are the spins alone, without the orbital moment, which opposes the spin and is usually as large or larger. The real moments on uranium, and their order, may be quite different, or they may vanish.", "r²SCAN puts the filled 5f levels of uranium too high and the empty ones too low, so the real gap may be much wider than r²SCAN's."], "caution": "Some of these results are doubtful; see the notes after them.", "values": {"magnetic_order": "antiferromagnetic", "kind_of_order_is_decided_in_this_method": true, "net_moment_μB_per_formula_unit": 0.0, "site_moments_μB": {"Rh": [0.08, -0.08], "U": [1.97, -1.97], "S1": [0.04, -0.04]}, "with_spin_orbit": {"sizes_of_spin_moments_μB": {"U": 1.83}}, "without_it_on_the_same_k_points": {"sizes_of_spin_moments_μB": {"U": 1.97}}, "list_of_orders": [{"order": "the ground state's order (spins opposed in 2/3 of the U–U pairs at 6.17 Å, none at 6.53 Å and none at 7.45 Å)", "energy_meV_per_magnetic_atom": -16.1}, {"order": "spins opposed in 2/3 of the U–U pairs at 6.17 Å, none at 6.53 Å and all at 7.45 Å", "energy_meV_per_magnetic_atom": -14.5}, {"order": "spins opposed in 2/3 of the U–U pairs at 6.17 Å, all at 6.53 Å and all at 7.45 Å", "energy_meV_per_magnetic_atom": -14.1}, {"order": "spins opposed in 2/3 of the U–U pairs at 6.17 Å, all at 6.53 Å and none at 7.45 Å", "energy_meV_per_magnetic_atom": -12.5}, {"order": "parallel spins", "energy_meV_per_magnetic_atom": 0}]}, "structure": {"cell": {"a": 6.181, "b": 10.688, "c": 6.524, "beta": 108.25}, "sites": [["Li", "2a", 0, 0, 0], ["Li", "4g", 0, 0.334, 0], ["Rh", "4h", 0, 0.1671, 0.5], ["U", "2d", 0, 0.5, 0.5], ["S", "4i", 0.2112, 0, 0.7344], ["S", "8j", 0.2392, 0.1838, 0.2676]], "relaxed_in": "r²SCAN", "starting_structure": "a calculated one from the Alexandria database"}, "ground_state": {"method": "r²SCAN", "program": "dft", "energy_above_hull_meV_per_atom": 33}, "notes_on_the_results": {"notes": ["By their coarse meshes of k-points, the list's energies can be several meV off.", "Spins are opposed in 2/3 of the U–U pairs at 6.18 Å and in none at 6.52 Å. The spins form alternating (010) layers, 5.3 Å apart. With its spins parallel, the net moment is 3.00 μB per formula unit, which counts the spin outside the spheres too.", "This is the lowest state found from seven collinear starts. The list's distances and energies, per U, are from rougher runs with fewer k-points, on the structure relaxed from parallel spins. With the two compared states relaxed and with the full k-points, this state lies 16.5 meV per U below parallel spins. The list leaves out further states, from +0.7 up."]}}